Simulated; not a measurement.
{"formula": "GdCo2CmO6", "space_group": "Pmc2_1", "property": "magnetic ordering temperature, exchange couplings and magnons", "method": {"name": "r²SCAN+U (U = 2.3 eV on Co) fit to collinear orders' energies, with a classical Monte Carlo", "program": "The DFT code and UppASD 6.0.2", "known_error": "Our tests had too few crystals with such spins to give its error."}, "notes": ["The couplings are from the energies of collinear orders, with the relaxed crystal held. 29 runs were made, in cells of up to 40 atoms. The k-meshes have 24 to 54 points.", "The Curie–Weiss temperature is much rougher than an ordering temperature, and can have the wrong sign where couplings compete.", "With the same couplings, quantum spins S would have mean-field and Curie–Weiss temperatures (S + 1)/S times as large as these classical ones.", "The model leaves out the spins' dipolar energy, which matters where they order at a few kelvin.", "With a U the couplings and magnons may still be too strong. Classical spins order too low, which can hide that in the temperature.", "The remaining notes are on the crystal's structure and ground state.", "Nearly all the compounds of Cm from which the hull is built are copies of like elements' compounds, so a missing competing phase is likelier than usual.", "In our tests on oxides, the gap in r²SCAN with a U missed measured ones by 0.5 eV on average, and was about as often too wide as too narrow.", "With spin–orbit coupling a gap in r²SCAN+U is usually too narrow, so it needn't be nearer the real one than the gap without.", "r²SCAN+U can choose the wrong magnetic order, or give one to a crystal that really has none."], "caution": "Some of these results are doubtful; see the notes after them.", "structure": {"cell": {"a": 7.508, "b": 5.288, "c": 5.409}, "sites": [["Gd", "2a", 0, 0.2373, 0], ["Co", "4c", 0.2475, 0.2503, 0.4457], ["Cm", "2b", 0.5, 0.2619, 0.895], ["O", "2a", 0, 0.3371, 0.4243], ["O", "2b", 0.5, 0.1703, 0.4613], ["O", "4c", 0.202, 0.0433, 0.7362], ["O", "4c", 0.2903, 0.4557, 0.1545]], "relaxed_in": "r²SCAN+U (U = 2.3 eV on Co)", "starting_structure": "a guess, made by putting other elements into another crystal's structure, with its cell estimated from like compounds, by learned potentials and a fit to DFT's volumes"}, "values": {"neel_temperature_K": null}, "ground_state": {"method": "r²SCAN+U", "program": "dft", "energy_above_hull_meV_per_atom": 21, "magnetic_order": "antiferromagnetic"}, "notes_on_the_results": {"notes": ["The fit is too poor for any of the figures below to be given as a value. Such a misfit comes from couplings of more than two spins, from orbitals that are filled differently in different orders, or from longer couplings than could be fitted.", "They are fitted to E = −Σ J e·e over pairs of unit vectors, so a positive J favours parallel spins. There are 7 couplings, out to 5.1 Å, which take in those of longer bonds. Of the couplings, 4 are too small to tell from none, and taken as none. The fit misses the energies by 0.66 meV per spin, where those energies span 6.5 meV per spin. The spins are Gd 7.0 and Cm 7.0 μB, by the orders' net moments. Spin–orbit coupling is left out, and the functional describes the f moments of Cm badly, so what follows may be far from the truth.", "The chief couplings in meV, each with the first atom's number of such neighbours and how their spins lie: Cm–Cm −2.59 (2 at 3.70 Å, opposed), −1.59 (2 at 3.87 Å, opposed); Gd–Cm −1.17 (2 at 3.80 Å, opposed).", "All of one atom's couplings add up to: Gd +2.33, Cm +10.7 meV. In such a sum each counts as positive where it favours this order. In the model, parallel spins lie 6.5 meV per spin above this order, with the structure held.", "In the model this order is stable against every small turn, so no spiral, canting or other order lies lower.", "In a classical Monte Carlo (UppASD) it orders at 21 K, against 35 K in mean field. Near its ordering temperature its more weakly coupled spins have lost most of their order, which loosens the ties among the rest. So that temperature is from a second Monte Carlo, on a larger sample that is shaped for the stiffness left there. It is only an estimate, and may be the temperature at which the order spreads across one of that sample's layers. The Curie–Weiss temperature is −25 K for these classical spins.", "Magnons, by UppASD's linear spin-wave theory without anisotropy: their band is 3.1 meV wide, and long waves travel at 0.38 km/s."]}, "run_times": {"this_property": ["r²SCAN+U single point, 2 runs (20 atoms, 54 k-points, spin-polarised): 4.7 to 7.8 min each on 4 vCPUs (Intel Xeon).", "r²SCAN+U single point, 26 runs (spin-polarised): from 94 s to 32 min (both of those: 40 atoms, 24 k-points) on 16 vCPUs, summing to 4.7 h.", "r²SCAN+U single point (40 atoms, 32 k-points, spin-polarised): 21 min on 32 vCPUs (Intel Xeon).", "r²SCAN+U single point, with its SCF unconverged (20 atoms, 54 k-points, spin-polarised): 15 min on 4 vCPUs (Intel Xeon).", "UppASD, classical Heisenberg Monte Carlo temperature scan with the model's ground state and spin waves (4 spins and 8 couplings per cell, supercells of some thousands of spins): 13 s on 16 vCPUs (Intel Xeon).", "UppASD, classical Heisenberg Monte Carlo temperature scan on a larger sample (a supercell of some tens of thousands of spins): 77 s on 16 vCPUs (Intel Xeon).", "Together these used 89 vCPU-hours."]}}